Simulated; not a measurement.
{"formula": "NaPb2RhO6", "space_group": "R3", "property": "relaxed structure and formation energy", "method": {"name": "r²SCAN", "program": "dft", "known_error": "On oxides and halides in our tests, it missed measured formation enthalpies by 0.07 eV per atom and volumes by 1% on average. Its competing phases and elements may have used any of our builds. Put on one zero, their energies agreed within 0.13 meV per atom in nine of ten, but about one magnetic run in fifty ended in another state."}, "notes": ["A learned potential took the relaxation's first steps, and DFT finished it. No distortion of lower symmetry was looked for, except any that an order of spins or orbitals brings, so the crystal may be unstable against one.", "The values with spin–orbit coupling rest on a further run, with no atom moved. All the others leave it out. In our tests on four compounds of Pb, formation energies lay 0.12 eV per atom below measured enthalpies on average without the coupling, and 0.03 below with it.", "The hull is built from a list of measured and predicted phases of these elements, in the same method. Most of those were relaxed by a learned potential and then loosely by DFT, which in a few left the potential's cell as it was.", "In our tests the cohesive energies of 22 transition metals missed by 0.4 eV per atom on average, and a compound carries its elements' errors in proportion.", "Without spin–orbit coupling, which lowers free atoms of Tl, Pb, Bi and Po, the cohesive energy is too high.", "A label such as Pb1 counts that element's sites, in the structure's order.", "The formation energy is relative to bcc Na, fcc Pb, fcc Rh and O₂ molecules.", "Our list of phases has no other structure of this formula, so none was compared."], "values": {"formation_energy_eV_per_atom": -1.149, "energy_above_hull_meV_per_atom": 55, "cohesive_energy_eV_per_atom": 4.07, "band_gap_eV": 0.0, "states_at_fermi_level_per_eV_per_atom": null, "unenhanced_sommerfeld_coefficient_mJ_per_K2_per_mol_of_atoms": null, "density_g_per_cm3": 8.1, "volume_Å3_per_atom": 13.05, "magnetic_order": "none", "formation_energy_with_spin_orbit_eV_per_atom": -1.098, "band_gap_with_spin_orbit_eV": 0.0, "states_at_fermi_level_with_spin_orbit_per_eV_per_atom": null, "dimensions_of_bonding": 3, "is_polar": true, "nearest_neighbours_Å": {"Rh–O": 1.97, "Pb–O": 2.18, "Na–O": 2.24}, "neighbours": {"Na": "6 O (3 at 2.24 and 3 at 2.44 Å) [NaO₆ octahedron, angles 78 to 104°]", "Pb1": "6 O (3 at 2.18 and 3 at 2.30 Å) [PbO₆ octahedron, angles 75 to 106°]", "Pb2": "6 O (3 at 2.21 and 3 at 2.37 Å) [PbO₆ octahedron, angles 68 to 108°]", "Rh": "6 O (3 at 1.97 and 3 at 2.02 Å) [RhO₆ octahedron, angles 84 to 96°]", "O1": "1 Rh at 2.02 Å, 2 Pb at 2.21 and 2.30 Å and 1 Na at 2.44 Å", "O2": "1 Rh at 1.97 Å, 2 Pb at 2.18 and 2.37 Å and 1 Na at 2.24 Å"}, "shortest_distances_of_other_pairs_Å": {"Pb–Rh": 3.07, "Na–Pb": 3.14, "Na–Rh": 3.87, "Pb–Pb": 3.91}, "lowest_mixture_of_other_formulas": [{"formula": "Pb2Rh2O7", "space_group": "Fd-3m", "share_of_atoms": 0.55, "formation_energy_eV_per_atom": -1.11, "structure_is_by_analogy": true}, {"formula": "Na2PbO3", "space_group": "C2/c", "share_of_atoms": 0.3, "formation_energy_eV_per_atom": -1.494, "structure_is_from": "the Materials Project"}, {"formula": "PbO2", "space_group": "P4_2/mnm", "share_of_atoms": 0.15, "formation_energy_eV_per_atom": -0.964, "structure_is_from": "the Materials Project"}], "energy_above_that_mixture_meV_per_atom": 55}, "structure": {"cell": {"a": 5.547, "c": 14.693}, "sites": [["Na", "3a", 0, 0, 0], ["Pb", "3a", 0, 0, 0.214], ["Pb", "3a", 0, 0, 0.7275], ["Rh", "3a", 0, 0, 0.5188], ["O", "9b", 0.0412, 0.3383, 0.1141], ["O", "9b", 0.0594, 0.6699, 0.2704]], "relaxed_in": "r²SCAN", "before_relaxation": {"source": "a calculated one from the Alexandria database", "space_group": "R3", "cell": {"a": 5.643, "c": 15.07}, "sites": [["Na", "3a", 0, 0, 0], ["Pb", "3a", 0, 0, 0.2139], ["Pb", "3a", 0, 0, 0.7291], ["Rh", "3a", 0, 0, 0.5207], ["O", "9b", 0.049, 0.3433, 0.1162], ["O", "9b", 0.0598, 0.6688, 0.2707]]}}, "notes_on_the_results": {"notes": ["Through its 6 O, Na shares a face with 1 Pb, edges with 3 Pb, and corners with 3 Pb and 6 Rh. Through its 6 O, Pb1 shares a face with 1 Na, edges with 3 Rh, and corners with 3 Na and 6 Pb (Pb–O–Pb 120 to 132°). Through its 6 O, Pb2 shares a face with 1 Rh, edges with 3 Na, and corners with 6 Pb (Pb–O–Pb 120 to 132°) and 3 Rh. Through its 6 O, Rh shares a face with 1 Pb, edges with 3 Pb, and corners with 6 Na and 3 Pb.", "No lower state came from starting with parallel spins.", "It has no gap, as the valence and conduction bands overlap, by at least 0.35 eV.", "With spin–orbit coupling it has no gap, as the valence and conduction bands overlap by at least 0.34 eV. Without it there is none, as they overlap by at least 0.35 eV. The two overlaps come from different k-points, so a change in them needn't all be the coupling's.", "No value is given for the states at the Fermi level or the Sommerfeld coefficient, since the states vary too steeply with energy there for an average to describe them."]}, "run_times": {"relaxation_and_ground_state": ["The learned potential PET-MAD, first guess at the structure, which DFT may not use (10 atoms): 11 s on 4 vCPUs (AMD EPYC).", "r²SCAN single point, 4 runs (10 atoms): from 12 s (162 k-points, light settings) to 24 s (162 k-points, spin-polarised, light settings) on 4 vCPUs (Intel Xeon), summing to 69 s.", "r²SCAN single point (10 atoms, 9×9×9 k-mesh): 7 s on 16 vCPUs (AMD EPYC).", "r²SCAN relaxation (10 atoms, 7×7×7 k-mesh, 6 steps): 12 s on 16 vCPUs (Intel Xeon).", "r²SCAN single point with band energies, 2 runs (10 atoms, 7×7×7 k-mesh): 7 s (bands at 294 k-points) and 21 s (bands at 1,074 k-points) on 16 vCPUs.", "r²SCAN single point with band energies (10 atoms, 7×7×7 k-mesh, bands at 10 k-points): 23 s on 4 vCPUs (Intel Xeon).", "r²SCAN single point with density of states (10 atoms, 196 k-points, 1,568-point k-mesh for the density of states): 18 s on 16 vCPUs (Intel Xeon).", "r²SCAN+SOC single point with density of states (10 atoms, 196 k-points, 1,568-point k-mesh for the density of states): 31 s on 16 vCPUs (Intel Xeon).", "r²SCAN+SOC single point with band energies (10 atoms, 196 k-points, bands at 10 k-points): 7 s on 16 vCPUs (AMD EPYC).", "Together these used 34 vCPU-minutes."]}}